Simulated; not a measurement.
{"formula": "InTe", "space_group": "Pm-3m", "property": "lattice thermal conductivity", "of": {"temperature_K": 300}, "method": {"name": "harmonic phonons by finite displacements in r²SCAN+rVV10", "program": "Our DFT code for the forces and phonopy 4.13 for the interpolation, with our own scripts for the force constants and sums", "known_error": "In our tests of r²SCAN, 11 of 136 crystals with a measured structure had an imaginary mode, and in 7 crystals whose lowest mode was at 20i to 73i cm⁻¹, VASP's lay within 9 cm⁻¹ of it."}, "notes": ["The electrons are smeared by 0.15 eV, which weakens any anomaly that comes from the Fermi surface.", "In a metal an imaginary mode can depend on the functional: in our test on a compound without moments, one of about 70i cm⁻¹ in r²SCAN was a real 75 in PBEsol.", "The k-points can move a metal's low modes far: in our tests a denser mesh raised one by half in one metal, and made a large imaginary one real in another.", "The values leave out spin–orbit coupling."], "caution": "Some of these results are doubtful; see the notes after them.", "values": {"conductivity_W_per_m_K": null}, "structure": {"cell": {"a": 3.829}, "sites": [["In", "1a", 0, 0, 0], ["Te", "1b", 0.5, 0.5, 0.5]], "relaxed_in": "r²SCAN+rVV10", "starting_structure": "a calculated one from the Materials Project"}, "ground_state": {"method": "r²SCAN+rVV10", "program": "our DFT code", "energy_above_hull_meV_per_atom": 322, "magnetic_order": "none"}, "notes_on_the_results": {"notes": ["No conductivity was calculated, since the Boltzmann equation needs every phonon to be real.", "The imaginary modes weren't calculated again with more k-points, although too few can make one where the bands are steep.", "There are imaginary modes at 3 of the 6 wavevectors that were calculated. The lowest calculated mode is 112i cm⁻¹ at M. It has 100% of its kinetic energy on Te. Te moves furthest. So the crystal, as calculated, would distort at 0 K, unless zero-point motion prevents it. Heat can make such a structure stable, which harmonic phonons can't show.", "The remaining notes are on the crystal's structure and ground state.", "The crystal lies 322 meV per atom above another structure of this formula, one built by analogy with a form of InSe, in space group R3m."]}, "run_times": {"this_property": ["Our DFT code, r²SCAN+rVV10 single point (2 atoms, 4,000 k-points): 8 s on 4 vCPUs (AMD EPYC).", "Our DFT code, r²SCAN+rVV10 single point, 7 runs: from 18 s (2 atoms, 4,000 k-points) to 60 s (8 atoms, 1,000 k-points) on 16 vCPUs (AMD EPYC), summing to 3.9 min.", "phonopy, phonon spectrum and thermal properties from given force constants (2 atoms): 1 s on 4 vCPUs (AMD EPYC).", "phonopy, phonon density of states from given force constants (2 atoms): 2 s on 4 vCPUs (AMD EPYC).", "Together these used 63 vCPU-minutes."]}}